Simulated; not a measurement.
{"material": "amorphous Hf₀.₈Ba₀.₂O₁.₈ on InP", "family": "amorphous insulators on silicon, germanium and other cubic channels", "design": {"channel": "InP", "host": "Hf", "guest": "Ba", "share": 0.2, "nitrogen": 0}, "what": "one cell of amorphous Hf₀.₈Ba₀.₂O₁.₈", "formula": "Ba7Hf28O63", "method": "Quenched from the melt with the learned potential PET-MAD, which also gave the vibrations, and relaxed with its cell in r²SCAN (our DFT code). The gap with vibrations is from one snapshot, so its difference from the gap at rest is noisy. A gap is at Γ. It passes over one filled level for every 20 anions, and up to as many empty ones that are spread over fewer than ten atoms. The optical permittivity is from r²SCAN in VASP.", "check_against_measurements": {"summary": "This method failed its check, against internal photoemission from one group on 12 channels and photoemission from seven groups on silicon. Between channels, a change in the insulator's conduction edge over the channel's valence edge was 0.68 eV off (root mean square), where 0.5 was allowed and predicting no change gives 0.70. A change of insulator was 0.69 eV off for electrons, against 0.64, and 0.87 for holes, against 0.92. Without silica, both were about twice as far off as predicting no change. Against internal photoemission, the conduction edges of insulators other than silica lay 0.5 eV too low on silicon, on average, and 0.5 eV too high on germanium. Barriers for holes were 0.7 eV too high on average, and Al₂O₃'s and HfO₂'s on silicon 0.9 to 2.3 eV too high. Nine of the alloy channels weren't compared, SiGe among them. The channel's gap, which the barrier for electrons subtracts, is unchecked, as are the density, the permittivity and the bonds.", "properties": {}}, "caveats": ["By our own rule, a cell is partly crystallised if its cations' strongest Bragg peak is over half a perfect crystal's. Glassy ones have 0.15 to 0.4 of it, and some lie between.", "The hybrid's gaps of these glasses can miss those of real films by about 2 eV either way. Silica's is 9.9 eV against a measured 8.9 (Afanas'ev and Stesmans, 2000)."], "quench_ps": 13.8, "partly_crystallised": false, "density_g_cm3": 7.664, "optical_permittivity_zz": 3.642, "gap_ev": {"r2scan": 4.28, "hse06": 5.276, "dielectric_dependent_pbe0": 6.249, "dielectric_dependent_pbe0_with_vibrations": 6.0}, "cations": {"Ba": {"anions_around": 5.429, "median_bond_angstrom": 2.702}, "Hf": {"anions_around": 6.036, "median_bond_angstrom": 2.094}}, "largest_force_left_ev_angstrom": 0.049, "structure_from_learned_potential": {"lattice_angstrom": [[11.465, 0.0, 0.0], [0.0, 11.465, 0.0], [0.0, 0.0, 11.465]], "sites_fractional": [["O", 0.646, 0.559, 0.0344], ["O", 0.0806, 0.6814, 0.3433], ["O", 0.548, 0.2258, 0.5391], ["O", 0.3008, 0.2137, 0.3461], ["Ba", 0.8916, 0.3267, 0.2079], ["Hf", 0.9219, 0.3376, 0.8149], ["O", 0.5402, 0.7499, 0.5457], ["Hf", 0.5855, 0.0724, 0.4871], ["Hf", 0.0781, 0.0352, 0.1462], ["O", 0.3913, 0.0965, 0.1184], ["O", 0.1827, 0.9012, 0.1023], ["Hf", 0.1357, 0.1695, 0.4083], ["O", 0.2607, 0.6565, 0.8185], ["O", 0.9965, 0.1213, 0.2786], ["O", 0.267, 0.4977, 0.3213], ["Ba", 0.3155, 0.0026, 0.6786], ["O", 0.4347, 0.567, 0.1186], ["O", 0.4109, 0.795, 0.7181], ["Hf", 0.3143, 0.2052, 0.9869], ["Hf", 0.2509, 0.4719, 0.8612], ["O", 0.6236, 0.8908, 0.3961], ["O", 0.7439, 0.8213, 0.6376], ["Hf", 0.4605, 0.9539, 0.9965], ["O", 0.7676, 0.0731, 0.4756], ["Hf", 0.591, 0.6407, 0.1876], ["Hf", 0.3682, 0.0632, 0.2911], ["Hf", 0.095, 0.4964, 0.3603], ["O", 0.9115, 0.5198, 0.3594], ["Ba", 0.4546, 0.3756, 0.3938], ["O", 0.6169, 0.7961, 0.1261], ["O", 0.2628, 0.4396, 0.6791], ["O", 0.3073, 0.3887, 0.0299], ["O", 0.546, 0.3661, 0.1863], ["Ba", 0.8054, 0.8553, 0.991], ["Hf", 0.4344, 0.6932, 0.855], ["Hf", 0.2582, 0.5281, 0.146], ["Hf", 0.715, 0.5444, 0.8568], ["O", 0.0814, 0.4204, 0.8187], ["Hf", 0.9057, 0.6888, 0.3022], ["O", 0.7238, 0.6661, 0.3112], ["O", 0.1993, 0.0101, 0.3072], ["Hf", 0.5876, 0.8422, 0.7048], ["Hf", 0.5119, 0.4337, 0.0158], ["Hf", 0.5852, 0.2003, 0.1335], ["Hf", 0.1761, 0.8145, 0.2742], ["O", 0.6325, 0.3966, 0.8822], ["O", 0.4894, 0.6612, 0.3292], ["O", 0.2747, 0.2735, 0.8287], ["O", 0.4261, 0.5161, 0.877], ["O", 0.7936, 0.9746, 0.2337], ["O", 0.0586, 0.5357, 0.5362], ["O", 0.6042, 0.665, 0.793], ["O", 0.9947, 0.0848, 0.4997], ["O", 0.7416, 0.2243, 0.1038], ["O", 0.0748, 0.4896, 0.1782], ["Hf", 0.1581, 0.2982, 0.6922], ["Ba", 0.5824, 0.2126, 0.7739], ["O", 0.9629, 0.0162, 0.0205], ["O", 0.2275, 0.7003, 0.1519], ["Hf", 0.6281, 0.94, 0.2259], ["O", 0.2783, 0.7963, 0.4179], ["O", 0.8983, 0.4225, 0.9688], ["O", 0.4202, 0.9982, 0.4535], ["O", 0.8657, 0.819, 0.4271], ["O", 0.8968, 0.6671, 0.1346], ["O", 0.4934, 0.2547, 0.9884], ["O", 0.0101, 0.8829, 0.263], ["O", 0.0459, 0.1878, 0.8006], ["O", 0.4391, 0.8989, 0.2403], ["O", 0.0281, 0.7421, 0.9491], ["O", 0.1695, 0.9139, 0.8515], ["O", 0.8323, 0.4665, 0.7299], ["O", 0.1649, 0.5678, 0.9893], ["O", 0.2038, 0.181, 0.5723], ["O", 0.5711, 0.8865, 0.8766], ["O", 0.8089, 0.2138, 0.7363], ["Hf", 0.8936, 0.4679, 0.5447], ["Hf", 0.8986, 0.9873, 0.3702], ["O", 0.3855, 0.0647, 0.8898], ["O", 0.3784, 0.7968, 0.9828], ["O", 0.9872, 0.3226, 0.6293], ["O", 0.5591, 0.0045, 0.6488], ["Hf", 0.1917, 0.7746, 0.9731], ["O", 0.5596, 0.1088, 0.2955], ["Hf", 0.4501, 0.813, 0.401], ["Hf", 0.0342, 0.0242, 0.8638], ["Hf", 0.8667, 0.1911, 0.5739], ["Ba", 0.9413, 0.7402, 0.7105], ["O", 0.0718, 0.3248, 0.387], ["O", 0.849, 0.6425, 0.8989], ["O", 0.915, 0.9388, 0.7903], ["O", 0.1613, 0.155, 0.0535], ["Ba", 0.2649, 0.6358, 0.5868], ["O", 0.8132, 0.3244, 0.4822], ["O", 0.6049, 0.0246, 0.0698], ["Hf", 0.9804, 0.5787, 0.0119], ["Hf", 0.7087, 0.7414, 0.4838], ["O", 0.7916, 0.6067, 0.5493]]}, "structure_after_r2scan": {"lattice_angstrom": [[11.793, 0.08, -0.171], [0.08, 11.481, -0.087], [-0.171, -0.087, 11.152]], "sites_fractional": [["O", 0.6472, 0.5516, 0.0368], ["O", 0.0758, 0.6843, 0.3525], ["O", 0.5563, 0.2208, 0.5557], ["O", 0.3025, 0.2146, 0.3623], ["Ba", 0.887, 0.3187, 0.1971], ["Hf", 0.929, 0.3426, 0.812], ["O", 0.5485, 0.7477, 0.5384], ["Hf", 0.5915, 0.0698, 0.4956], ["Hf", 0.0844, 0.0402, 0.1426], ["O", 0.3917, 0.1116, 0.1272], ["O", 0.1811, 0.901, 0.1013], ["Hf", 0.1361, 0.1652, 0.4086], ["O", 0.2571, 0.6605, 0.8167], ["O", 0.9991, 0.1269, 0.2734], ["O", 0.2699, 0.5016, 0.3273], ["Ba", 0.3218, 0.9994, 0.6806], ["O", 0.4351, 0.5766, 0.1035], ["O", 0.4091, 0.7817, 0.7055], ["Hf", 0.311, 0.2101, 0.9876], ["Hf", 0.2502, 0.4745, 0.8573], ["O", 0.6243, 0.8914, 0.3933], ["O", 0.7401, 0.805, 0.6532], ["Hf", 0.4441, 0.9503, 0.0131], ["O", 0.7671, 0.0719, 0.4763], ["Hf", 0.5921, 0.6429, 0.1843], ["Hf", 0.3683, 0.0685, 0.2994], ["Hf", 0.1007, 0.4917, 0.3557], ["O", 0.9196, 0.5012, 0.3494], ["Ba", 0.4551, 0.3732, 0.4128], ["O", 0.625, 0.7982, 0.1275], ["O", 0.2567, 0.4395, 0.6703], ["O", 0.3083, 0.3938, 0.0294], ["O", 0.5311, 0.3715, 0.1899], ["Ba", 0.8238, 0.8501, 0.0053], ["Hf", 0.4294, 0.6956, 0.8573], ["Hf", 0.269, 0.5334, 0.1478], ["Hf", 0.7144, 0.5418, 0.8582], ["O", 0.0815, 0.4273, 0.8151], ["Hf", 0.9004, 0.6726, 0.3212], ["O", 0.7205, 0.6581, 0.3126], ["O", 0.2037, 0.0146, 0.3094], ["Hf", 0.5825, 0.8282, 0.7089], ["Hf", 0.5104, 0.435, 0.0064], ["Hf", 0.5715, 0.2067, 0.1389], ["Hf", 0.1687, 0.8151, 0.2773], ["O", 0.6268, 0.3974, 0.8719], ["O", 0.4859, 0.6648, 0.3187], ["O", 0.2664, 0.2776, 0.8274], ["O", 0.421, 0.5167, 0.8676], ["O", 0.7908, 0.9855, 0.2239], ["O", 0.0587, 0.5297, 0.5352], ["O", 0.5997, 0.6587, 0.7987], ["O", 0.9922, 0.087, 0.4967], ["O", 0.7201, 0.2329, 0.0955], ["O", 0.0826, 0.4904, 0.1732], ["Hf", 0.1548, 0.3004, 0.6864], ["Ba", 0.6135, 0.186, 0.8052], ["O", 0.9699, 0.0219, 0.0126], ["O", 0.225, 0.7013, 0.1582], ["Hf", 0.6304, 0.9481, 0.222], ["O", 0.285, 0.8024, 0.4147], ["O", 0.9053, 0.4186, 0.9735], ["O", 0.4283, 0.9969, 0.4575], ["O", 0.8611, 0.8283, 0.4194], ["O", 0.905, 0.663, 0.1475], ["O", 0.4861, 0.2571, 0.9832], ["O", 0.0141, 0.8968, 0.2617], ["O", 0.0462, 0.1922, 0.8], ["O", 0.4432, 0.9073, 0.2278], ["O", 0.0245, 0.7392, 0.9567], ["O", 0.1569, 0.9053, 0.8388], ["O", 0.8333, 0.4717, 0.723], ["O", 0.1691, 0.5723, 0.9891], ["O", 0.1982, 0.1681, 0.5791], ["O", 0.5398, 0.8691, 0.8828], ["O", 0.818, 0.2176, 0.7386], ["Hf", 0.8996, 0.465, 0.5383], ["Hf", 0.9006, 0.991, 0.3619], ["O", 0.3681, 0.0588, 0.8999], ["O", 0.3635, 0.7959, 0.9868], ["O", 0.9861, 0.3216, 0.6243], ["O", 0.5688, 0.994, 0.6572], ["Hf", 0.1873, 0.7712, 0.9674], ["O", 0.5587, 0.1126, 0.3033], ["Hf", 0.4528, 0.8148, 0.3941], ["Hf", 0.0311, 0.0247, 0.8503], ["Hf", 0.8662, 0.1908, 0.5705], ["Ba", 0.9421, 0.7325, 0.7164], ["O", 0.0839, 0.3241, 0.3883], ["O", 0.8471, 0.6363, 0.9081], ["O", 0.9108, 0.9419, 0.7791], ["O", 0.167, 0.1625, 0.0614], ["Ba", 0.253, 0.6418, 0.5804], ["O", 0.8162, 0.3228, 0.4726], ["O", 0.5916, 0.0293, 0.0646], ["Hf", 0.9874, 0.5755, 0.0206], ["Hf", 0.7141, 0.752, 0.4838], ["O", 0.8273, 0.6241, 0.5224]]}, "run_times": ["r²SCAN and HSE06 on the channel's crystal in our DFT code (8 atoms): 28 s on 16 vCPUs (AMD EPYC).", "melt, quench and vibrations of the glass with PET-MAD, 6 runs (98 atoms): 853 to 956 s each on 4 vCPUs (Intel Xeon).", "r²SCAN relaxation of the glass in our DFT code, 6 runs (98 atoms): 169 to 1,075 s each on 16 vCPUs (AMD EPYC, Intel Xeon).", "levels of the glass in our DFT code, once with HSE06 and twice with dielectric-dependent PBE0, 6 runs (98 atoms): 490 to 875 s each on 16 vCPUs (AMD EPYC, Intel Xeon).", "melt and quench of the insulator on the channel with PET-MAD, 10 runs (240 atoms): 676 to 1,256 s each on 16 vCPUs (AMD EPYC, Intel Xeon).", "r²SCAN relaxation of the stack in our DFT code, 10 runs (240 atoms): 362 to 948 s each on 16 vCPUs (AMD EPYC, Intel Xeon)."]}